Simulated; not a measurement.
{"material": "amorphous Dy₀.₈Zr₀.₂O₁.₆ on 4H-SiC", "family": "amorphous insulators on GaN and silicon carbide", "design": {"channel": "4H-SiC", "host": "Dy", "guest": "Zr", "share": 0.2, "nitrogen": 0}, "what": "one cell of amorphous Dy₀.₈Zr₀.₂O₁.₆", "formula": "Dy32Zr8O64", "method": "Quenched from the melt with the learned potential PET-MAD, which also gave the vibrations, and relaxed with its cell in r²SCAN (our DFT code). The gap with vibrations is from one snapshot, so its difference from the gap at rest is noisy. A gap is at Γ. It passes over one filled level for every 20 anions, and up to as many empty ones that are spread over fewer than ten atoms. The optical permittivity is from r²SCAN in VASP.", "check_against_measurements": {"summary": "Barriers for holes were compared with 18 photoemission values from three groups, mostly of simple oxides on GaN. A change of insulator within one group's values was 0.63 eV off, against 1.03 eV for predicting no change, but among the metal oxides alone it was hardly better than predicting no change. Barriers for electrons failed the same check (1.6 eV off, no better than no change), and oxynitrides, the interface's own dipole and the other properties are unchecked.", "properties": {"barrier for holes": {"bar": "missed, with an error in a change of 0.63 eV, where 0.5 was allowed and predicting no change gives 1.03", "least_change_taken_as_resolved": "0.65 eV"}}, "failed": {"barrier for electrons": "an error in a change of 1.63 eV, against a bar of 0.50 and 1.60 for predicting no change"}}, "known_limit": "Against 12 measured cases on GaN and SiC, ten of this method's conduction edges were within about 0.8 eV, as often high as low. MgO's was about 3 eV too low, and that of an oxide of Al and Ti 1.5 eV too high. So a change in the barrier for electrons between insulators was no better than predicting none. Where our DFT code holds a lanthanide's 4f shell in the core, it uses pslibrary's PAW files with an added f projector. That projector was set by agreement with VASP, so a repeat in VASP isn't wholly independent.", "caveats": ["The learned potential treated Dy as Y. DFT has Dy with its 4f shell in the core, so the edges leave out any 4f levels.", "By our own rule, a cell is partly crystallised if its cations' strongest Bragg peak is over half a perfect crystal's. Glassy ones have 0.15 to 0.4 of it, and some lie between.", "The hybrid's gaps of these glasses can miss those of real films by about 2 eV either way. Silica's is 9.9 eV against a measured 8.9 (Afanas'ev and Stesmans, 2000), and MgO's barriers on GaN are 2.3 eV for holes and 0.1 for electrons, against a measured 1.2 and 2.8 (Supardan and colleagues, 2019)."], "quench_ps": 13.8, "partly_crystallised": false, "density_g_cm3": 7.77, "optical_permittivity_zz": 4.012, "gap_ev": {"r2scan": 3.992, "hse06": 4.987, "dielectric_dependent_pbe0": 5.722, "dielectric_dependent_pbe0_with_vibrations": 6.056}, "cations": {"Dy": {"anions_around": 6.531, "median_bond_angstrom": 2.294}, "Zr": {"anions_around": 5.875, "median_bond_angstrom": 2.115}}, "largest_force_left_ev_angstrom": 0.027, "structure_from_learned_potential": {"lattice_angstrom": [[11.493, 0.0, 0.0], [0.0, 11.493, 0.0], [0.0, 0.0, 11.493]], "sites_fractional": [["O", 0.8839, 0.9819, 0.9364], ["Dy", 0.445, 0.9886, 0.4518], ["Dy", 0.4528, 0.6582, 0.6751], ["O", 0.1172, 0.1806, 0.9969], ["Dy", 0.2799, 0.512, 0.1528], ["O", 0.9176, 0.2767, 0.7616], ["O", 0.5222, 0.2896, 0.6226], ["Dy", 0.4956, 0.2314, 0.0185], ["O", 0.2447, 0.9945, 0.0169], ["O", 0.879, 0.028, 0.1857], ["Dy", 0.3498, 0.7232, 0.3914], ["O", 0.3826, 0.3856, 0.2959], ["O", 0.5858, 0.0538, 0.5688], ["O", 0.0263, 0.5042, 0.8015], ["Zr", 0.8591, 0.55, 0.2289], ["Dy", 0.6782, 0.093, 0.189], ["O", 0.3886, 0.2201, 0.864], ["O", 0.6367, 0.0262, 0.8094], ["Dy", 0.1939, 0.2165, 0.6024], ["O", 0.3347, 0.0821, 0.6071], ["O", 0.0767, 0.0892, 0.5242], ["Dy", 0.0998, 0.7612, 0.2234], ["O", 0.8295, 0.579, 0.6309], ["Zr", 0.2412, 0.1046, 0.8814], ["O", 0.9327, 0.4559, 0.0768], ["O", 0.184, 0.2632, 0.7864], ["O", 0.7153, 0.8813, 0.2327], ["O", 0.6462, 0.2806, 0.1319], ["O", 0.643, 0.2697, 0.872], ["O", 0.1847, 0.928, 0.2238], ["Dy", 0.8376, 0.8418, 0.0618], ["Dy", 0.2482, 0.8111, 0.9554], ["Dy", 0.5447, 0.4392, 0.2121], ["O", 0.3756, 0.5869, 0.5097], ["O", 0.0504, 0.5643, 0.5714], ["O", 0.4338, 0.8199, 0.5568], ["O", 0.3522, 0.1841, 0.1409], ["Dy", 0.9911, 0.2906, 0.1842], ["O", 0.8064, 0.1114, 0.4132], ["Dy", 0.0424, 0.325, 0.9039], ["Zr", 0.6146, 0.4005, 0.7426], ["O", 0.7561, 0.4744, 0.8291], ["O", 0.2521, 0.3278, 0.464], ["O", 0.242, 0.8819, 0.457], ["O", 0.304, 0.0889, 0.3573], ["Dy", 0.557, 0.764, 0.1704], ["Dy", 0.0572, 0.0278, 0.0935], ["O", 0.1786, 0.4551, 0.9823], ["Zr", 0.152, 0.6284, 0.7131], ["Dy", 0.4287, 0.4152, 0.4897], ["Dy", 0.3693, 0.9915, 0.1648], ["O", 0.1862, 0.6191, 0.3253], ["Dy", 0.911, 0.1763, 0.5703], ["Dy", 0.7575, 0.3857, 0.0036], ["O", 0.4197, 0.8283, 0.0495], ["Dy", 0.3233, 0.4098, 0.8663], ["O", 0.6022, 0.3895, 0.3925], ["O", 0.9327, 0.4123, 0.3184], ["Dy", 0.9269, 0.7311, 0.5401], ["Zr", 0.272, 0.247, 0.2795], ["O", 0.0496, 0.8481, 0.0414], ["O", 0.5986, 0.7751, 0.7564], ["O", 0.0294, 0.3341, 0.5596], ["O", 0.3055, 0.7443, 0.7658], ["Dy", 0.7037, 0.9201, 0.6514], ["Dy", 0.108, 0.458, 0.4192], ["O", 0.4255, 0.4137, 0.0528], ["O", 0.4494, 0.8677, 0.296], ["Dy", 0.032, 0.6086, 0.9883], ["O", 0.4531, 0.6157, 0.2362], ["O", 0.6632, 0.784, 0.0079], ["Dy", 0.6437, 0.2092, 0.4712], ["Dy", 0.2635, 0.8995, 0.6577], ["Zr", 0.8348, 0.9438, 0.3506], ["Dy", 0.9868, 0.8675, 0.8142], ["Dy", 0.5411, 0.8949, 0.9093], ["Dy", 0.7515, 0.6681, 0.8042], ["O", 0.8321, 0.625, 0.3845], ["O", 0.5477, 0.0438, 0.0653], ["O", 0.845, 0.0492, 0.6865], ["O", 0.8838, 0.7158, 0.9227], ["Dy", 0.7258, 0.5029, 0.4876], ["O", 0.0912, 0.7873, 0.6396], ["O", 0.155, 0.3785, 0.232], ["Dy", 0.8007, 0.1306, 0.853], ["O", 0.1999, 0.6718, 0.0845], ["O", 0.1427, 0.9907, 0.791], ["O", 0.4966, 0.4907, 0.8185], ["O", 0.7786, 0.3389, 0.5754], ["Dy", 0.488, 0.12, 0.7241], ["O", 0.7795, 0.8547, 0.4859], ["O", 0.3803, 0.9818, 0.8224], ["O", 0.5869, 0.5245, 0.6083], ["O", 0.281, 0.5128, 0.7131], ["Zr", 0.1436, 0.0017, 0.383], ["O", 0.1002, 0.1508, 0.2622], ["O", 0.9971, 0.8737, 0.3687], ["Zr", 0.9306, 0.4366, 0.67], ["O", 0.8487, 0.7996, 0.7032], ["O", 0.1081, 0.7169, 0.8573], ["O", 0.5615, 0.1101, 0.3329], ["O", 0.7069, 0.5266, 0.1508], ["O", 0.8811, 0.2436, 0.0104], ["O", 0.9365, 0.6867, 0.1607]]}, "structure_after_r2scan": {"lattice_angstrom": [[11.42, 0.279, 0.238], [0.279, 11.338, -0.354], [0.238, -0.354, 11.501]], "sites_fractional": [["O", 0.8774, 0.9764, 0.93], ["Dy", 0.4463, 0.9935, 0.4471], ["Dy", 0.4834, 0.6863, 0.6621], ["O", 0.1036, 0.1779, 0.017], ["Dy", 0.2724, 0.501, 0.156], ["O", 0.9148, 0.2712, 0.7595], ["O", 0.5086, 0.2968, 0.626], ["Dy", 0.4928, 0.234, 0.0212], ["O", 0.2528, 0.9881, 0.0207], ["O", 0.8796, 0.0251, 0.184], ["Dy", 0.3521, 0.7265, 0.3904], ["O", 0.3698, 0.3933, 0.2981], ["O", 0.5872, 0.0532, 0.5641], ["O", 0.0057, 0.4867, 0.8249], ["Zr", 0.8594, 0.5487, 0.2196], ["Dy", 0.6819, 0.0988, 0.1848], ["O", 0.3835, 0.2233, 0.8731], ["O", 0.6341, 0.0366, 0.8089], ["Dy", 0.1913, 0.2408, 0.6124], ["O", 0.3332, 0.0928, 0.6085], ["O", 0.0858, 0.1002, 0.5352], ["Dy", 0.0995, 0.7551, 0.229], ["O", 0.8271, 0.5799, 0.6232], ["Zr", 0.242, 0.1029, 0.8926], ["O", 0.9309, 0.4539, 0.0772], ["O", 0.1779, 0.2488, 0.8014], ["O", 0.7166, 0.8765, 0.2267], ["O", 0.6426, 0.2854, 0.1282], ["O", 0.6351, 0.2858, 0.868], ["O", 0.1916, 0.9173, 0.2241], ["Dy", 0.8414, 0.8442, 0.058], ["Dy", 0.2585, 0.7976, 0.9554], ["Dy", 0.5406, 0.4406, 0.2278], ["O", 0.3399, 0.6097, 0.5408], ["O", 0.0591, 0.5683, 0.591], ["O", 0.4513, 0.825, 0.5434], ["O", 0.3458, 0.1881, 0.1395], ["Dy", 0.9735, 0.2757, 0.1822], ["O", 0.8039, 0.1054, 0.4192], ["Dy", 0.0301, 0.3186, 0.9121], ["Zr", 0.61, 0.4108, 0.7336], ["O", 0.7512, 0.4826, 0.8226], ["O", 0.2395, 0.3351, 0.4601], ["O", 0.2519, 0.8936, 0.4593], ["O", 0.3041, 0.0917, 0.3507], ["Dy", 0.5649, 0.7512, 0.1613], ["Dy", 0.0687, 0.0164, 0.1032], ["O", 0.1772, 0.4435, 0.9895], ["Zr", 0.1968, 0.6255, 0.6814], ["Dy", 0.4068, 0.4259, 0.5085], ["Dy", 0.3739, 0.9909, 0.1666], ["O", 0.1874, 0.6223, 0.3299], ["Dy", 0.9084, 0.1782, 0.5711], ["Dy", 0.742, 0.3929, 0.9983], ["O", 0.4298, 0.8221, 0.0446], ["Dy", 0.319, 0.4072, 0.8608], ["O", 0.5896, 0.3901, 0.402], ["O", 0.8565, 0.3866, 0.3], ["Dy", 0.9436, 0.7282, 0.5446], ["Zr", 0.2589, 0.2522, 0.2858], ["O", 0.06, 0.8386, 0.0265], ["O", 0.6115, 0.7907, 0.7508], ["O", 0.0113, 0.3449, 0.5534], ["O", 0.3246, 0.7494, 0.758], ["Dy", 0.7105, 0.9226, 0.6457], ["Dy", 0.086, 0.4714, 0.4209], ["O", 0.4313, 0.4201, 0.0565], ["O", 0.4538, 0.8661, 0.2906], ["Dy", 0.0436, 0.6055, 0.9832], ["O", 0.4534, 0.6197, 0.247], ["O", 0.6743, 0.7786, 0.9901], ["Dy", 0.6361, 0.2112, 0.4744], ["Dy", 0.268, 0.9096, 0.6581], ["Zr", 0.8308, 0.9379, 0.3492], ["Dy", 0.0027, 0.8525, 0.818], ["Dy", 0.5459, 0.9045, 0.9102], ["Dy", 0.7583, 0.6797, 0.8109], ["O", 0.9128, 0.5921, 0.3878], ["O", 0.5528, 0.0435, 0.0652], ["O", 0.8433, 0.0493, 0.6776], ["O", 0.9012, 0.7147, 0.9152], ["Dy", 0.7449, 0.4834, 0.4758], ["O", 0.1101, 0.7894, 0.6378], ["O", 0.129, 0.3796, 0.2397], ["Dy", 0.7986, 0.1283, 0.8497], ["O", 0.2095, 0.6656, 0.0844], ["O", 0.1475, 0.983, 0.8066], ["O", 0.4796, 0.5078, 0.8055], ["O", 0.7608, 0.3352, 0.5848], ["Dy", 0.4854, 0.1265, 0.723], ["O", 0.7861, 0.8375, 0.4768], ["O", 0.3865, 0.988, 0.817], ["O", 0.5895, 0.5281, 0.5965], ["O", 0.2653, 0.4481, 0.6844], ["Zr", 0.1446, 0.0079, 0.3865], ["O", 0.0927, 0.148, 0.2718], ["O", 0.0021, 0.8859, 0.37], ["Zr", 0.9207, 0.4417, 0.6888], ["O", 0.8586, 0.803, 0.7056], ["O", 0.1378, 0.6834, 0.8433], ["O", 0.5612, 0.1125, 0.3301], ["O", 0.6952, 0.5543, 0.1649], ["O", 0.8647, 0.2461, 0.0057], ["O", 0.9358, 0.6922, 0.1592]]}, "run_times": ["r²SCAN and HSE06 on the channel's crystal in our DFT code (8 atoms): 8 s on 16 vCPUs (Intel Xeon).", "melt, quench and vibrations of the glass with PET-MAD, 6 runs (104 atoms): 1,072 to 2,290 s each on 4 vCPUs (AMD EPYC, Intel Xeon).", "r²SCAN relaxation of the glass in our DFT code, 6 runs (104 atoms): 164 to 837 s each on 16 vCPUs (Intel Xeon).", "levels of the glass in our DFT code, once with HSE06 and twice with dielectric-dependent PBE0, 6 runs (104 atoms): 377 to 529 s each on 16 vCPUs (Intel Xeon).", "melt and quench of the insulator on the channel with PET-MAD, 10 runs (271 atoms): 1,021 to 1,527 s each on 16 vCPUs (AMD EPYC, Intel Xeon).", "r²SCAN relaxation of the stack in our DFT code, 10 runs (367 atoms): 317 to 722 s each on 16 vCPUs (Intel Xeon)."]}